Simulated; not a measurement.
{"formula": "HfS2", "space_group": "R-3m", "property": "band gap's change with temperature", "method": {"name": "the non-adiabatic theory of Allen, Heine and Cardona, with r²SCAN's electrons and harmonic phonons from displaced atoms in a supercell", "program": "VASP 6.6.1, with our DFT code for the Born charges and the electronic permittivity; UPET 0.3.1 for the learned potentials; phonopy 4.13.0 to test the phonons; and our own scripts for the force constants, the longest polar waves and Fröhlich's estimate", "known_error": "In our tests on tetrahedral group IV, III–V and II–VI semiconductors, 12 slopes near 300 K were typically 12% off measurement, mostly too gentle, and 15 zero-point shifts 40% off (most against the values in Miglio et al., arXiv:2011.12765), mostly too large in size, but other crystals may err far more: in LiH the method missed nearly all of the gap's measured fall from 0 to 300 K."}, "notes": ["Each shift, and each change of the cell, is from the static crystal, whose atoms are at rest. A band edge's shift is positive upward in energy. The edges' wave vectors are the ground state's, and a real or warm crystal may order its valleys otherwise. Excitons, spin–orbit coupling and the phonons' anharmonicity are left out.", "Any expansion would have been doubtful here, as the learned potential that gives it has no dispersion, which layers, chains and molecules need.", "The phonons were calculated in one supercell, of 81 atoms and with one wave vector for its electrons, and interpolated to a mesh of 32×32×32, with a correction for longer polar waves.", "A broadening of the levels by 20 meV leaves the polar phonons' part of the slope unsure by about 20%, and usually too steep.", "With Hf, spin–orbit coupling can change an edge and its shift.", "The vibrations are calculated without rVV10, in the cell that was relaxed with it.", "In our tests on layered HfS₂ and MoSe₂, the gap's fall from 0 to 300 K at a fixed lattice was a fifth and a half of the measured one (PMC9502516 and PMC8978178), and the expansion made both misses larger.", "Fröhlich's binding, αħω, is what the field of the polar phonons alone would give a carrier at its band edge, and is only for comparison. Its mass is the square of the mean of √m over directions and over the edge's bands, a polar phonon's energy from the edge.", "A band edge's k is in the reciprocal vectors of the cell that is given.", "The remaining notes are on the crystal's structure and ground state.", "The gap in r²SCAN+rVV10 is typically 20 to 30% too narrow, by our tests."], "caution": "Some of these results are doubtful; see the notes after them.", "structure": {"cell": {"a": 3.633, "c": 18.021}, "sites": [["Hf", "3a", 0, 0, 0], ["S", "6c", 0, 0, 0.2536]], "relaxed_in": "r²SCAN+rVV10", "starting_structure": "a calculated one from the Alexandria database"}, "values": {"slope_at_300_K_meV_per_K": null, "zero_point_shift_meV": null, "shift_at_300_K_meV": null, "change_from_0_to_300_K_meV": null, "band_gap_at_300_K_in_r²SCAN+rVV10_eV": null, "by_vibrations_at_a_fixed_lattice": {"slope_at_300_K_meV_per_K": -0.18, "zero_point_shift_meV": -105, "shift_at_300_K_meV": -126}, "valence_edge_at_a_fixed_lattice": {"at": "a point near k = (0.06, 0.06, 0)", "slope_at_300_K_meV_per_K": 0.12, "zero_point_shift_meV": 64, "shift_at_300_K_meV": 82}, "conduction_edge_at_a_fixed_lattice": {"at": "the zone-boundary point k = (0, 0.5, 1)", "slope_at_300_K_meV_per_K": -0.06, "zero_point_shift_meV": -41, "shift_at_300_K_meV": -44}, "frohlich_coupling": {"hole": 1.8, "electron": 1.4}, "frohlich_binding_meV": {"hole": 65, "electron": 49}, "frohlich_mass_m_e": {"hole": 1.0, "electron": 0.59}, "mean_electronic_permittivity": 7.2, "mean_static_permittivity": 24.0, "mean_polar_phonon_meV": 36, "mean_phonon_meV": 27, "rms_displacement_along_one_axis_pm": {"S": {"0 K": 4.9, "300 K": 9.4}, "Hf": {"0 K": 3.5, "300 K": 10.0}}}, "measured": ["Measured on HfS2 (P-3m1): electronic permittivity 6.3 (in the basal plane, FTIR micro-reflectance).", "Measured on HfS2 (CdI2 type, P-3m1): electronic permittivity 5.3 (in the basal plane, 298 K, infrared reflectance).", "Measured on HfS2 (CdI2 type, P-3m1): electronic permittivity 6.2 (in the basal plane, 298 K, infrared reflectance).", "Measured on HfS2 (CdI2 type, P-3m1): static permittivity 23.1 (in the basal plane, 298 K, from oscillator fit to reflectance, infrared reflectance).", "Measured on HfS2 (CdI2 type, P-3m1): static permittivity 20.5 (in the basal plane, 298 K, infrared reflectance)."], "ground_state": {"method": "r²SCAN+rVV10", "program": "our DFT code", "energy_above_hull_meV_per_atom": 7, "band_gap_eV": 1.26, "band_gap_with_spin_orbit_eV": 1.25, "magnetic_order": "none"}, "notes_on_the_results": {"notes": ["The thermal expansion is left out, since in the learned potential PET-OMAD, which relaxes the structure in place of DFT, some modes change so steeply with strain that the approximation fails by 300 K, as it does near a soft mode or in a very anharmonic crystal.", "Taken at face value it gives a mean linear coefficient of 27.9 × 10⁻⁶/K.", "Without the expansion there are no totals, and the values at a fixed lattice aren't those of a real crystal.", "Halving that mesh moves the shifts at 0 and 300 K by 4 and 3 meV, and the slope by 0.04 meV/K.", "A few long sound waves come out imaginary or next to zero from the interpolation, and the imaginary ones are left out.", "In VASP's runs for the vibrations, the gap between the wave vectors of the ground state's edges is 1.29 eV before any shift.", "The modes that slide and bend the layers are therefore rough, and so is the slope, which they feed.", "The remaining notes are on the crystal's structure and ground state.", "The crystal lies 7 meV per atom above another structure of this formula, in space group P-3m1."]}, "run_times": {"this_property": ["Our DFT code, r²SCAN single point (3 atoms, 242 k-points): 4 s on 4 vCPUs (AMD EPYC).", "Our DFT code, r²SCAN DFPT permittivity and Born charges with their ground state (3 atoms, 242 k-points, further k-points of its own for the field's response): 16 s on 4 vCPUs (AMD EPYC).", "The learned potential PET-OMAD, relaxation, and quasi-harmonic phonons in supercells (3-atom unit cell): 22 s on 4 vCPUs (Intel Xeon).", "Our DFT code, r²SCAN+rVV10 single point with band energies (3 atoms, 196 k-points, bands at 1 k-point): 4 s on 4 vCPUs (AMD EPYC)."]}}